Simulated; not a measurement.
{"formula": "RbSn2Br5", "space_group": "I4/mcm", "property": "relaxed structure and ground state", "method": {"name": "PBE", "program": "dft", "in_general": "The crystal is relaxed with density functional theory in a plane-wave PAW code, using PBE, a GGA functional, with spin. DFT starts from a learned potential's guess (PET-MAD or PET-OMat) where that lies near the starting structure, and from the starting structure too where the guess goes far. A few collinear magnetic orders are tried wherever a moment survives, and the relaxation keeps the starting symmetry unless such an order lowers it. All this is at 0 K, for perfectly ordered crystals, without zero-point energy, spin–orbit coupling, a Hubbard U or long-range dispersion forces."}, "values": {"volume_Å3_per_atom": 35.35, "density_g_per_cm3": 4.24, "formation_energy_eV_per_atom": -1.052, "band_gap_eV": 2.41, "least_direct_gap_eV": 2.62, "magnetic_order": "none"}, "structure": {"cell": {"a": 8.548, "c": 15.481}, "sites": [["Rb", "4a", 0, 0, 0.25], ["Sn", "8h", 0.1816, 0.6816, 0], ["Br", "4c", 0, 0, 0], ["Br", "16l", 0.1606, 0.6606, 0.3704]], "relaxed_in": "PBE", "starting_structure": "a calculated one from the Materials Project", "before_relaxation": {"space_group": "I4/mcm", "cell": {"a": 8.472, "c": 15.096}, "sites": [["Rb", "4a", 0, 0, 0.25], ["Sn", "8h", 0.1815, 0.6815, 0], ["Br", "4c", 0, 0, 0], ["Br", "16l", 0.1631, 0.6631, 0.3672]]}}, "notes_on_the_results": {"notes": ["Relaxed RbSn₂Br₅: space group I4/mcm, 16 atoms in the primitive cell, 35.35 Å³ per atom, 4.24 g/cm³", "Neighbours: Rb has 10 Br (8 at 3.71 and 2 at 3.87 Å). Sn has 4 Br (2 at 2.77 and 2 at 3.13 Å, the nearest two 93° apart) [SnBr₄, all to one side, with angles of 80, 93 and 149°; 4 more Br at 3.55 Å]. Br1 has 4 Sn at 3.13 Å and 2 Rb at 3.87 Å. Br2 has 1 Sn at 2.77 Å and 2 Rb at 3.71 Å.", "Formation energy: −1.052 eV per atom, from bcc Rb (space group Im-3m), grey Sn (space group Fd-3m) and solid Br₂ (space group Cmce).", "Magnetism: no moments survive from a start with parallel spins.", "Band gap (PBE): 2.41 eV, indirect, from a point near k = (0.3, 0.3, 1) to the zone-boundary point k = (0, 0, 1). The least direct gap is 2.62 eV, at the zone-boundary point k = (0, 0, 1). Here k is in the reciprocal axes of the conventional cell."]}, "run_times": {"this_calculation": ["PBE single point (16 atoms, 16 k-points, spin-polarised): 14 s on 4 vCPUs (Intel Xeon).", "PBE relaxation, 2 runs (16 atoms, 16 k-points): 14 s (6 steps) and 21 s (3 steps) on 4 vCPUs.", "PBE relaxation (16 atoms, 75 k-points, 2 steps): 8 s on 16 vCPUs (Intel Xeon).", "PBE single point with band energies, 2 runs (16 atoms, 16 k-points): 14 s (bands at 26 k-points) and 20 s (bands at 38 k-points) on 4 vCPUs (AMD EPYC).", "Together these used 7.7 vCPU-minutes."]}}